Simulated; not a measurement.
{"formula": "Cs2Ag3Br5", "space_group": "C2/m", "property": "refractive index and optical absorption", "method": {"name": "r²SCAN+rVV10 by independent particles, moved to HSE06's gap, without excitons, local fields, phonons or spin–orbit coupling", "program": "dft", "known_error": "In our tests on 54 crystals with direct gaps over 1.2 eV, it missed the refractive index measured below the gap by 3% on average, while Abbe numbers were about a quarter too high, and absorption near the edge was often only half the measured."}, "notes": ["The onsets share the error of HSE06's gap. In our tests on 80 compounds of Cu or Ag, HSE06 missed the measured gap by 0.35 eV on average, and was usually too narrow.", "The remaining notes are on the crystal's structure and ground state.", "r²SCAN+rVV10 puts Cu's and Ag's filled d levels too high, so such a compound's gap is typically 1 to 2 eV too narrow, and can close."], "structure": {"cell": {"a": 15.896, "b": 4.424, "c": 9.714, "beta": 112.29}, "sites": [["Cs", "4i", 0.1739, 0, 0.7128], ["Ag", "2a", 0, 0, 0], ["Ag", "4i", 0.4463, 0, 0.7424], ["Br", "2d", 0, 0.5, 0.5], ["Br", "4i", 0.1569, 0, 0.3237], ["Br", "4i", 0.3886, 0, 0.0382]], "relaxed_in": "r²SCAN+rVV10", "starting_structure": "a calculated one, made by putting other elements into a structure from the Materials Project or the Crystallography Open Database and relaxing it with the learned potential PET-OMat"}, "values": {"refractive_index_at_long_wavelengths": 1.91, "electronic_permittivity": 3.64, "refractive_index_at_589_nm": 1.96, "refractive_index_at_589_nm_by_polarisation": {"at 13° from c": 1.95, "along b": 1.96, "at 35° from a": 1.97}, "birefringence_at_long_wavelengths": 0.02, "birefringence_at_589_nm": 0.023, "abbe_number": 23, "onset_of_direct_absorption_at_1_per_μm_eV": 3.45, "onset_above_band_gap_eV": 0.29, "onset_of_direct_absorption_at_10_per_μm_eV": 4.75, "direct_absorption_at_589_nm_per_μm": 0, "efficiency_of_an_ideal_solar_cell_0.5_μm_thick_by_direct_absorption_percent": 1.4}, "ground_state": {"method": "r²SCAN+rVV10", "program": "dft", "energy_above_hull_meV_per_atom": 8, "magnetic_order": "none"}, "notes_on_the_results": {"notes": ["Every transition is moved up by 0.83 eV, which makes the least direct gap 3.33 eV, as in HSE06. The band gap in HSE06 is 3.16 eV, and without phonons nothing is absorbed between the two.", "The transition across r²SCAN+rVV10's least direct gap, at Γ, is weak: its Kane energy 2|p|²/m is 0.96 eV, as a mean over polarisations. The first transition at that point whose mean Kane energy is 1 eV or more lies 0.30 eV higher.", "Some polarisation reaches 1 per μm at 3.35 eV, and at 3.63 eV all of them do, a spread of 0.28 eV. The first polarisation lies along b and the last nearly perpendicular to the bc plane, 90° apart.", "Up to 10 eV, the mean ε₂, smoothed by 0.1 eV, has a peak of 5.0 at 8.9 eV.", "Sunlight (AM1.5G) offers 1.2 mA/cm² above the band gap of 3.16 eV, of which a film 500 nm thick on a mirror, with no reflection at its front, absorbs 0.5 by direct transitions. With only the radiative loss of a perfect absorber with that gap, a film's efficiency would be 1.4%."]}, "run_times": {"this_property": ["HSE06 single point with band energies (10 atoms, 36 k-points, bands at 4 k-points): 25 s on 16 vCPUs (Intel Xeon).", "r²SCAN+rVV10 single point with independent-particle optics (10 atoms, 60 k-points, 111 bands, k·p interpolation between the k-points): 52 s on 4 vCPUs (Intel Xeon).", "r²SCAN+rVV10 single point with independent-particle optics (10 atoms, 60 k-points, 1 k-point for the optics, 24 empty bands): 32 s on 4 vCPUs (Intel Xeon).", "Together these used 12 vCPU-minutes."]}}